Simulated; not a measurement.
{"formula": "Tb3Mn3Ga2Si", "space_group": "P-62m", "property": "altermagnetism and spin splitting", "method": {"name": "r²SCAN", "program": "our DFT code", "known_error": "Its classing of a given order agreed with a second analysis for all 137 antiferromagnets in our tests, so it is as sure as the calculated order and structure."}, "notes": ["These values belong to the calculated collinear order, which may well not be the real one, and another order would have others.", "The class leaves out the moments of the 4f electrons that are held in the core, and so holds only while those have no order of their own.", "The remaining notes are on the crystal's structure and ground state.", "Tb is calculated as trivalent, with its 4f electrons held in the core, so their moment and levels are left out. Its PAW file is pslibrary's, regenerated with an added f projector that was set by agreement with VASP.", "r²SCAN can give a metal moments that are too large, or that the real one lacks, and can choose the wrong order.", "r²SCAN's large moments on Mn made several metals' volumes over 5% too large in our tests."], "caution": "The crystal's structure or ground state is in some doubt; see the notes after the results.", "values": {"is_altermagnet_without_4f_moments": false, "largest_spin_moment_within_a_sphere_without_4f_moments_μB": 3.9}, "structure": {"cell": {"a": 7.107, "c": 4.157}, "sites": [["Tb", "3f", 0.4163, 0, 0], ["Mn", "3g", 0.7701, 0, 0.5], ["Ga", "2d", "1/3", "2/3", 0.5], ["Si", "1a", 0, 0, 0]], "relaxed_in": "r²SCAN", "starting_structure": "a calculated one from the Materials Project"}, "ground_state": {"method": "r²SCAN", "program": "our DFT code", "energy_above_hull_meV_per_atom": 30, "magnetic_order_without_4f_moments": "antiferromagnetic"}, "notes_on_the_results": {"notes": ["In the calculated order, spins are opposed in 2/3 of the Mn–Mn pairs at 2.83 Å. The real crystal's pattern can be another.", "It isn't an altermagnet, since a translation takes one spin's atoms to the other's, which makes the two spins' bands the same at every k-point. None of the orders that were searched is one.", "The remaining notes are on the crystal's structure and ground state.", "The crystal lies 30 meV per atom above another structure of this formula, one from the Materials Project in space group P-6.", "A non-collinear magnetic order, of which none was calculated, is likely to be lower.", "In its magnetic order, a distortion strains the crystal by up to 0.7% and shifts atoms by up to 0.03 Å, which is averaged out in the structure that is given."]}}